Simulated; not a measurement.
{"formula": "Cs2Se5", "space_group": "P2_12_12_1", "property": "orbital make-up of the electronic states", "method": {"name": "r²SCAN+rVV10, with Löwdin's projections of the states", "program": "our DFT code", "known_error": "In our tests on 61 crystals, our DFT code and VASP agreed within 0.05 eV on a centre and 1 point on a share nine times in ten, but another choice of orbitals often changes a share by 10 to 60% of itself, and typically moves a centre by 0.1 eV, or by 0.3 for an early metal's d and 0.7 for a metal's p."}, "notes": ["Our DFT code projects the states on free atoms' orbitals, made orthogonal by Löwdin's method, and our own script averages over energy, so counts and shares are approximate.", "A shell's centre is the mean energy of the middle 80% of its filled states, over all its element's atoms, and its marks are the means around their 10% and 90% points. Its count includes its share of the bonds, so a formally empty shell has one too.", "Energies are from the valence-band top, and states are counted down to −17 eV. A shell may have gaps between its marks, so its centre is a mean and needn't be a level. Weight in a distant band can pull a mark far out, and the centre too.", "The shares of the highest filled and the lowest empty state are means over any states that are degenerate with them. Those within 0.3 eV can differ, since a flatter band nearby can outweigh that state.", "The rest of the states lies in shells that aren't named, such as most elements' outer s, or in no orbital, as between the atoms. Most metals' empty p shells aren't projected on, so their neighbours' counts and shares take in part of that weight.", "The empty d shell of Cs isn't projected on, so the other atoms' shares take in part of that weight.", "These states are calculated without spin–orbit coupling, which would split Cs 5p and Se 4p.", "The remaining notes are on the crystal's structure and ground state.", "The gap in r²SCAN+rVV10 is typically 20 to 30% too narrow, by our tests."], "values": {"filled_shells": {"Cs 5p": {"electrons_per_atom": 6.0, "centre_eV": -8.11, "lower_mark_eV": -8.4, "upper_mark_eV": -7.8}, "Se 4p": {"electrons_per_atom": 4.4, "centre_eV": -2.55, "lower_mark_eV": -6.5, "upper_mark_eV": -0.3}}, "shares_within_0.3_eV_of_the_valence_band_top_percent": {"Se 4p": 96, "the rest": 4}, "shares_within_0.3_eV_of_the_conduction_band_bottom_percent": {"Se 4p": 81, "the rest": 19}, "shares_of_the_highest_filled_state_percent": {"Se 4p": 97, "the rest": 3}, "shares_of_the_lowest_empty_state_percent": {"Se 4p": 79, "the rest": 21}}, "structure": {"cell": {"a": 7.037, "b": 7.422, "c": 18.608}, "sites": [["Cs", "4a", 0.0832, 0.252, 0.1591], ["Cs", "4a", 0.1132, 0.4178, 0.5135], ["Se", "4a", 0.0416, 0.6232, 0.7994], ["Se", "4a", 0.0661, 0.7553, 0.1605], ["Se", "4a", 0.0727, 0.3695, 0.8764], ["Se", "4a", 0.0981, 0.9229, 0.5183], ["Se", "4a", 0.2519, 0.8463, 0.8473]], "relaxed_in": "r²SCAN+rVV10", "starting_structure": "a calculated one from the Materials Project"}, "ground_state": {"method": "r²SCAN+rVV10", "program": "our DFT code", "energy_above_hull_meV_per_atom": 0, "magnetic_order": "none"}, "notes_on_the_results": {"notes": ["The highest energy at which Cs 5p holds most of the states is −7.82 eV, and the next band begins 2.35 eV above that."]}, "run_times": {"this_property": ["Our DFT code, r²SCAN+rVV10 single point with density of states (28 atoms, 48 k-points, 192-point k-mesh for the density of states): 6.3 min on 16 vCPUs (Intel Xeon)."]}}